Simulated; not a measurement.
{"formula": "SbS6IF6", "space_group": "P2/c", "property": "relaxed structure and formation energy", "method": {"name": "r²SCAN+rVV10", "program": "dft", "known_error": "On crystals of molecules or chains in our tests, it missed measured formation enthalpies by 0.07 eV per atom and volumes by 3% on average; but in 131 F-rich crystals, r²SCAN+rVV10, mostly without a U, made every volume smaller than the measured one, by 6% on average. Its competing phases and elements may have used any of our builds. Put on one zero, their energies agreed within 0.13 meV per atom in nine of ten, but about one magnetic run in fifty ended in another state."}, "notes": ["DFT took every step of the relaxation. No distortion of lower symmetry was looked for, except any that an order of spins or orbitals brings, so the crystal may be unstable against one.", "The values with spin–orbit coupling rest on a further run, with no atom moved. All the others leave it out.", "The hull is built from a list of measured and predicted phases of these elements, in the same method. Most of those were relaxed by a learned potential and then loosely by DFT, which in a few left the potential's cell as it was.", "A label such as S1 counts that element's sites, in the structure's order.", "Our list of phases has no other structure of this formula, so none was compared.", "The gap of a halide in r²SCAN+rVV10 is typically 25 to 35% too narrow, by our tests."], "values": {"formation_energy_eV_per_atom": -1.245, "energy_above_hull_meV_per_atom": 7, "cohesive_energy_eV_per_atom": 3.25, "band_gap_eV": 1.78, "gap_is_direct": false, "least_direct_gap_eV": 1.79, "density_g_per_cm3": 3.2, "volume_Å3_per_atom": 20.58, "magnetic_order": "none", "formation_energy_with_spin_orbit_eV_per_atom": -1.243, "band_gap_with_spin_orbit_eV": 1.78, "least_direct_gap_with_spin_orbit_eV": 1.79, "dimensions_of_bonding": 1, "is_polar": false, "nearest_neighbours_Å": {"Sb–F": 1.89, "S–S": 2.04, "S–I": 2.63}, "neighbours": {"Sb": "6 F (2 at 1.89 and 4 at 1.90 Å) [SbF₆ octahedron]", "S1 and S3": "2 S at 2.04 to 2.10 Å (105 to 106° apart)", "S2": "2 S at 2.09 and 2.10 Å (103° apart) and 1 I at 2.63 Å", "I": "2 S at 2.63 Å (180° apart)", "F1, F2 and F3": "1 Sb at 1.89 to 1.90 Å"}, "lowest_mixture_of_other_formulas": [{"formula": "SbS7IF6", "space_group": "P2_12_12_1", "share_of_atoms": 0.901, "formation_energy_eV_per_atom": -1.171, "structure_is_from": "OQMD"}, {"formula": "SbSI2F6", "space_group": "C2/c", "share_of_atoms": 0.057, "formation_energy_eV_per_atom": -1.737, "structure_is_by_analogy": true}, {"formula": "SbSF9", "space_group": "P2_1/c", "share_of_atoms": 0.026, "formation_energy_eV_per_atom": -2.2, "structure_is_by_analogy": true}, {"formula": "Sb11F43", "space_group": "P2_1/c", "share_of_atoms": 0.016, "formation_energy_eV_per_atom": -2.508, "structure_is_from": "the Materials Project"}], "energy_above_that_mixture_meV_per_atom": 7}, "structure": {"cell": {"a": 8.872, "b": 6.664, "c": 11.238, "beta": 119.84}, "sites": [["Sb", "2a", 0, 0, 0], ["S", "4g", 0.2547, 0.44, 0.3862], ["S", "4g", 0.3506, 0.2689, 0.9014], ["S", "4g", 0.4439, 0.2566, 0.3954], ["I", "2f", 0.5, 0.7317, 0.25], ["F", "4g", 0.0672, 0.2321, 0.6127], ["F", "4g", 0.11, 0.0972, 0.4042], ["F", "4g", 0.209, 0.1329, 0.1251]], "relaxed_in": "r²SCAN+rVV10", "before_relaxation": {"source": "a guess, made by putting other elements into another crystal's structure, and relaxing or resizing it with learned potentials", "space_group": "P2/c", "cell": {"a": 9.044, "b": 6.972, "c": 11.649, "beta": 120.61}, "sites": [["Sb", "2a", 0, 0, 0], ["S", "4g", 0.2623, 0.429, 0.3816], ["S", "4g", 0.3477, 0.2897, 0.8955], ["S", "4g", 0.4588, 0.2622, 0.4045], ["I", "2f", 0.5, 0.719, 0.25], ["F", "4g", 0.0596, 0.2206, 0.6114], ["F", "4g", 0.1418, 0.0853, 0.4332], ["F", "4g", 0.1918, 0.1347, 0.1375]]}}, "notes_on_the_results": {"notes": ["The strongest bonds, judged by their lengths, form chains and separate SbF₆ groups, and the shortest contact between those is S–F at 2.68 Å.", "The formation energy is relative to rhombohedral Sb, orthorhombic S₈, solid I₂ and F₂ molecules.", "No moments survive from a start with parallel spins.", "The band gap is indirect, from the zone-boundary point k = (0, 0.5, 0) to the zone-boundary point k = (0.5, 0.5, 0). The least direct gap lies at the zone-boundary point k = (0, 0.5, 0). Here k is in the reciprocal axes of the conventional cell."]}, "run_times": {"relaxation_and_ground_state": ["The learned potential PET-MAD, first guess at the structure, which DFT may not use (28 atoms): 18 s on 4 vCPUs (Intel Xeon).", "r²SCAN+rVV10 single point, 2 runs (28 atoms, 18 k-points, spin-polarised): 13 s each on 16 vCPUs (Intel Xeon).", "r²SCAN+rVV10 single point (28 atoms, 12 k-points): 22 s on 4 vCPUs (Intel Xeon).", "r²SCAN+rVV10 relaxation, 6 runs (28 atoms): from 16 s (12 k-points, 8 steps) to 32 s (72 k-points, 2 steps) on 16 vCPUs (Intel Xeon), summing to 2.1 min.", "r²SCAN+rVV10 single point with band energies, 3 runs (28 atoms, 18 k-points): from 9 s (bands at 54 k-points) to 36 s (bands at 67 k-points) on 16 vCPUs, summing to 69 s.", "r²SCAN+rVV10+SOC single point with band energies (28 atoms, 12 k-points, bands at 15 k-points): 11 s on 16 vCPUs (AMD EPYC).", "Together these used 65 vCPU-minutes."]}}